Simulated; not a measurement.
{"formula": "Mg2SiSe4", "space_group": "I-42m", "property": "infrared spectrum", "method": {"name": "r²SCAN+rVV10, from the harmonic vibrations at Γ and the Born charges, with the response to a field in r²SCAN", "program": "dft", "known_error": "In our tests of r²SCAN on 200 measured infrared and Raman lines of 41 crystals, half of the frequencies were within 1.6% and nine in ten within 7%, soft ones worst, but no intensity was compared with a measurement."}, "notes": ["By symmetry, the optical modes are 2A1 + 2B1, seen in Raman spectra alone; 3B2 + 5E, seen in both Raman and infrared spectra; and A2, seen in neither.", "Only a few kinds of bond are examined in naming a mode's motion, so it may also stretch others.", "The lines are at their harmonic, transverse frequencies. Stability away from Γ wasn't calculated. Intensities are areas, averaged over directions and for a mole of the formula as it's written. A relative one has the largest as 100, and is null where symmetry forbids the line. Brackets give the direction of the field that is absorbed. Only the main shares of the kinetic energy are given.", "The remaining notes are on the crystal's structure and ground state.", "The gap in r²SCAN+rVV10 is typically 20 to 30% too narrow, by our tests."], "caution": "Some of these results are doubtful; see the notes after them.", "structure": {"cell": {"a": 6.131, "c": 9.887}, "sites": [["Mg", "4d", 0, 0.5, 0.25], ["Si", "2a", 0, 0, 0], ["Se", "8i", 0.2298, 0.2298, 0.1111]], "relaxed_in": "r²SCAN+rVV10", "starting_structure": "a calculated one from the Alexandria database"}, "values": {"infrared_active_lines": 8, "strongest_line_cm-1": 289, "its_intensity_km_per_mol": 733, "total_intensity_km_per_mol": 2132, "highest_polar_longitudinal_frequency_cm-1": 461, "lines": [{"frequency_cm-1": 64, "symmetry": "E (⊥ c)", "relative_intensity": 2, "raman_active": true, "kinetic_energy": "Se 91%", "motion": "turns SiSe₄ groups"}, {"frequency_cm-1": 112, "symmetry": "B1", "relative_intensity": null, "raman_active": true, "kinetic_energy": "Se 59%, Mg 41%", "motion": "bends SiSe₄ groups"}, {"frequency_cm-1": 113, "symmetry": "A1", "relative_intensity": null, "raman_active": true, "kinetic_energy": "Se 100%", "motion": "bends SiSe₄ groups"}, {"frequency_cm-1": 137, "symmetry": "E (⊥ c)", "relative_intensity": 2, "raman_active": true, "kinetic_energy": "Se 73%, Mg 18%", "motion": "bends SiSe₄ groups"}, {"frequency_cm-1": 140, "symmetry": "B2 (∥ c)", "relative_intensity": 3, "raman_active": true, "kinetic_energy": "Se 87%", "motion": "bends SiSe₄ groups"}, {"frequency_cm-1": 162, "symmetry": "A2", "relative_intensity": null, "raman_active": false, "kinetic_energy": "Se 100%", "motion": "turns SiSe₄ groups"}, {"frequency_cm-1": 226, "symmetry": "A1", "relative_intensity": null, "raman_active": true, "kinetic_energy": "Se 100%", "motion": "stretches Si–Se symmetrically"}, {"frequency_cm-1": 259, "symmetry": "B2 (∥ c)", "relative_intensity": 65, "raman_active": true, "kinetic_energy": "Mg 83%, Se 17%", "motion": "stretches Mg–Se"}, {"frequency_cm-1": 267, "symmetry": "B1", "relative_intensity": null, "raman_active": true, "kinetic_energy": "Mg 59%, Se 41%", "motion": "stretches Mg–Se"}, {"frequency_cm-1": 278, "symmetry": "E (⊥ c)", "relative_intensity": 12, "raman_active": true, "kinetic_energy": "Mg 88%", "motion": "stretches Mg–Se"}, {"frequency_cm-1": 289, "symmetry": "E (⊥ c)", "relative_intensity": 100, "raman_active": true, "kinetic_energy": "Mg 71%, Se 29%", "motion": "stretches Mg–Se"}, {"frequency_cm-1": 377, "symmetry": "B2 (∥ c)", "relative_intensity": 24, "raman_active": true, "kinetic_energy": "Si 82%, Se 15%", "motion": "stretches Si–Se antisymmetrically"}, {"frequency_cm-1": 436, "symmetry": "E (⊥ c)", "relative_intensity": 83, "raman_active": true, "kinetic_energy": "Si 84%", "motion": "stretches Si–Se antisymmetrically"}]}, "ground_state": {"method": "r²SCAN+rVV10", "program": "dft", "energy_above_hull_meV_per_atom": 53, "magnetic_order": "none"}, "notes_on_the_results": {"notes": ["The second strongest line, at 436 cm⁻¹, is 83% as strong as the strongest, so a small error could make them change places.", "The Born charges, as means over directions and each element's atoms, are 2.03 for Mg, 2.52 for Si and −1.65 for Se. A line's dipole needn't follow from the mean Born charges, since their principal values run from −2.24 to −0.99 for Se.", "The remaining notes are on the crystal's structure and ground state.", "The crystal lies 53 meV per atom above another structure of this formula, one from the Materials Project in space group Pnma."]}, "run_times": {"this_property": ["r²SCAN+rVV10 finite-difference Γ-point phonons with their ground state (7 atoms, 75 k-points): 21 s on 16 vCPUs (AMD EPYC).", "r²SCAN DFPT permittivity and Born charges with their ground state (7 atoms, 75 k-points, further k-points of its own for the field's response): 20 s on 4 vCPUs (Intel Xeon).", "Together these used 6.9 vCPU-minutes."]}}